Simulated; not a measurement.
{"formula": "Sc5Zn2Sn", "space_group": "I4/mcm", "property": "orbital make-up of the electronic states", "method": {"name": "r²SCAN, with Löwdin's projections of the states", "program": "our DFT code", "known_error": "In our tests on 61 crystals, our DFT code and VASP agreed within 0.05 eV on a centre and 1 point on a share nine times in ten, but another choice of orbitals often changes a share by 10 to 60% of itself, and typically moves a centre by 0.1 eV, or by 0.3 for an early metal's d and 0.7 for a metal's p."}, "notes": ["Our DFT code projects the states on free atoms' orbitals, made orthogonal by Löwdin's method, and our own script averages over energy, so counts and shares are approximate.", "A shell's centre is the mean energy of the middle 80% of its filled states, over all its element's atoms, and its marks are the means around their 10% and 90% points. Its count includes its share of the bonds, so a formally empty shell has one too.", "In our tests against measurement (in arXiv:1505.05245 and arXiv:2007.11150), r²SCAN put the d states of Zn and Cd 1.6 to 3.2 eV too high.", "Energies are from the Fermi level, and states are counted down to −17 eV. A shell may have gaps between its marks, so its centre is a mean and needn't be a level. Weight in a distant band can pull a mark far out, and the centre too.", "Densities of states are of both spins, and are converged to about 5%, except beside narrow peaks and in dips. Those at the Fermi level are averaged over about 0.1 eV, so beside a steep edge they take in its tail.", "The rest of the states lies in shells that aren't named, such as most elements' outer s, or in no orbital, as between the atoms. Most metals' empty p shells aren't projected on, so their neighbours' counts and shares take in part of that weight.", "The d shell of Sc is wide enough to take in part of the neighbours' states, so its weight in the filled states and at the Fermi level can be too high.", "These states are calculated without spin–orbit coupling, which would split Sn 5p."], "structure": {"cell": {"a": 7.51, "c": 12.099}, "sites": [["Sc", "4c", 0, 0, 0], ["Sc", "16l", 0.1566, 0.6566, 0.1456], ["Zn", "8h", 0.3662, 0.8662, 0], ["Sn", "4a", 0, 0, 0.25]], "relaxed_in": "r²SCAN", "starting_structure": "a calculated one from the Alexandria database"}, "values": {"filled_shells": {"Sc 3d": {"electrons_per_atom": 1.9, "centre_eV": -1.18, "lower_mark_eV": -4.1, "upper_mark_eV": -0.2}, "Zn 3d": {"electrons_per_atom": 9.9, "centre_eV": -7.15, "lower_mark_eV": -7.3, "upper_mark_eV": -7.0}, "Sn 5s": {"electrons_per_atom": 1.4, "centre_eV": -7.66, "lower_mark_eV": -8.2, "upper_mark_eV": -4.9}, "Sn 5p": {"electrons_per_atom": 3.6, "centre_eV": -2.33, "lower_mark_eV": -3.8, "upper_mark_eV": -0.8}}, "states_at_the_fermi_level_per_eV_per_atom": 0.46, "mean_states_per_eV_per_atom_in_ranges_from_the_fermi_level": {"−1.5 to 0 eV": 0.83, "−0.3 to 0 eV": 0.88, "0 to 0.3 eV": 0.5, "0 to 1.5 eV": 1.04}, "shares_at_the_fermi_level_percent": {"Sc 3d": 78, "Sn 5p": 3, "Zn 3d": 1, "the rest": 18}, "states_at_the_fermi_level_per_eV_per_atom_of_its_element": {"Sc 3d": 0.58, "Zn 3d": 0.009, "Sn 5s": 0.002, "Sn 5p": 0.12}}, "ground_state": {"method": "r²SCAN", "program": "our DFT code", "energy_above_hull_meV_per_atom": 17, "magnetic_order": "none"}, "notes_on_the_results": {"notes": ["Within 1.5 eV of the Fermi level the density of states, per eV and atom and averaged over about 0.1 eV, is highest (1.57) at +0.75 eV. It stays above half of that from +0.28 to +1.38 eV. Within 1.5 eV of the Fermi level it is lowest (0.31) at the lower end of that range."]}, "run_times": {"this_property": ["Our DFT code, r²SCAN single point with density of states (16 atoms, 6×6×6 k-mesh, 11×11×11 k-mesh for the density of states): 32 s on 16 vCPUs (AMD EPYC)."]}}